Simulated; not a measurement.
{"formula": "Nb6MnAl", "space_group": "Pm-3", "property": "magnetic ground state among collinear orders", "method": {"name": "r²SCAN", "program": "dft", "known_error": "On metals of V to Ni other than oxides and halides in our tests, it told rightly whether a magnet has a net moment or is an antiferromagnet in 82 of 96, made strong magnets' net moments 14% too large on average, and gave moments to 13 of 22 that have no magnetic order. Its competing phases and elements may have used any of our builds. Put on one zero, their energies agreed within 0.13 meV per atom in nine of ten, but about one magnetic run in fifty ended in another state."}, "notes": ["The moments are spins alone, and a site's is that within a sphere whose radius is about 0.4 of its atom's shortest bond.", "Moments that are too large can reverse the polarisation's sign, as they do in iron.", "In our tests r²SCAN made most magnetic metals' net moments too large, a few by over half. A weak moment can be several times too large, and even a large one may not be real."], "caution": "Some of these results are doubtful; see the notes after them.", "structure": {"cell": {"a": 5.169}, "sites": [["Nb", "6f", 0.2462, 0, 0.5], ["Mn", "1a", 0, 0, 0], ["Al", "1b", 0.5, 0.5, 0.5]], "relaxed_in": "r²SCAN", "starting_structure": "a calculated one from the Alexandria database"}, "values": {"magnetic_order": "ferrimagnetic", "kind_of_order_is_decided_in_this_method": true, "net_moment_μB_per_formula_unit": 0.41, "magnetisation_T": 0.035, "site_moments_μB": {"Nb": -0.25, "Mn": 3.19}, "spin_polarisation_at_fermi_level_percent": -15, "list_of_orders": [{"order": "parallel spins on Mn", "energy_meV_per_magnetic_atom": 0}, {"order": "spins opposed in 1/6 of the Mn–Mn pairs at 5.17 Å", "energy_meV_per_magnetic_atom": 73}, {"order": "spins opposed in 1/3 of the Mn–Mn pairs at 5.17 Å", "energy_meV_per_magnetic_atom": 128}, {"order": "spins opposed in all of the Mn–Mn pairs at 5.17 Å", "energy_meV_per_magnetic_atom": 160}]}, "ground_state": {"method": "r²SCAN", "program": "dft", "energy_above_hull_meV_per_atom": 0}, "notes_on_the_results": {"notes": ["By their coarse meshes of k-points, the list's energies can be several meV off.", "The polarisation is averaged over about 0.1 eV, and is negative since it favours the minority spin.", "The sites' moments are largely cancelled by an opposed spin that is spread over the other atoms and between them.", "This is the lowest state found from five collinear starts. The list's distances and energies, per Mn, are from rougher runs with fewer k-points, on the structure relaxed from parallel spins. With the two compared states relaxed and with the full k-points, the best other state of short period whose large spins aren't parallel (spins opposed in 1/3 of the pairs at 5.17 Å) lies 113 meV per Mn higher. An order that turns over less often, as with two layers up and two down, or unevenly, as with one spin in four, lies closer to parallel spins, at +65 meV per Mn with the full k-points, but isn't counted as the best other state. The list leaves out further states, from +165 up."]}}